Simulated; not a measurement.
{"formula": "SrV(PO4)2", "space_group": "C2/m", "property": "electronic permittivity and Born charges", "method": {"name": "HSE06 perturbation theory, with the ions held, on the structure from r²SCAN+U (U = 1 eV on V), in its magnetic order and averaged over that order's domains", "program": "dft", "known_error": "In our tests of HSE06 on 15 magnetic insulators, beside four in which it gave no value or didn't finish, the electronic permittivity was typically 6% from the measured one, and no crystal's mean error was much over 10%, except in two compounds of Eu, whose values were 20 and 51% too high."}, "notes": ["The indices and the reflectance, at normal incidence, hold well below the gap and above the vibrations, and the polarisability is by Clausius and Mossotti's relation. A single permittivity is a mean over directions, and the single index and the reflectance follow from the mean electronic permittivity. The principal indices are listed lowest first, and the birefringence is their spread.", "Tensors have x along a and y in the plane of a and b, and a Born tensor is that of the atom at its site's listed position, with a row for each direction of the field. An element's sites are numbered in the structure's order.", "The structure's stability wasn't tested in HSE06.", "The remaining notes are on the crystal's structure and ground state.", "r²SCAN+U can choose the wrong magnetic order, or give one to a crystal that really has none.", "A U can give moments to a compound with one d electron that really has none, as it does the metal SrVO₃, and VO₂, whose ions really pair."], "structure": {"cell": {"a": 7.96, "b": 5.2, "c": 7.368, "beta": 94.61}, "sites": [["Sr", "2a", 0, 0, 0], ["V", "2c", 0, 0, 0.5], ["P", "4i", 0.3688, 0, 0.7158], ["O", "4i", 0.2277, 0, 0.5579], ["O", "4i", 0.3055, 0, 0.903], ["O", "8j", 0.0242, 0.2558, 0.3071]], "relaxed_in": "r²SCAN+U (U = 1 eV on V)", "starting_structure": "a calculated one from the Open Quantum Materials Database"}, "values": {"electronic_permittivity": 3.29, "refractive_index": 1.81, "principal_refractive_indices": [1.745, 1.803, 1.891], "birefringence": 0.146, "reflectance_below_the_gap": 0.084, "electronic_polarisability_Å3_per_formula_unit": 15.7, "electronic_permittivity_tensor": [[3.55, 0, 0.12], [0, 3.25, 0], [0.12, 0, 3.07]], "born_charges_e": [{"site": "Sr", "mean": 2.64, "tensor": [[2.36, 0, 0.12], [0, 2.32, 0], [-0.28, 0, 3.24]]}, {"site": "V", "mean": 5.26, "tensor": [[6.73, 0, -0.9], [0, 5.12, 0], [1.1, 0, 3.93]]}, {"site": "P", "mean": 4.28, "tensor": [[4.62, 0, 1.22], [0, 4.68, 0], [-0.27, 0, 3.54]]}, {"site": "O1", "mean": -2.28, "tensor": [[-4.17, 0, -1.53], [0, -1.13, 0], [-1.17, 0, -1.53]]}, {"site": "O2", "mean": -1.77, "tensor": [[-1.7, 0, 0.1], [0, -1.42, 0], [0.53, 0, -2.18]]}, {"site": "O3", "mean": -2.09, "tensor": [[-1.64, -1.03, 0.3], [-0.86, -2.92, 0.81], [0.25, 0.59, -1.71]]}]}, "ground_state": {"method": "r²SCAN+U", "program": "dft", "energy_above_hull_meV_per_atom": 0, "magnetic_order": "antiferromagnetic"}, "run_times": {"this_property": ["HSE06 single point (24 atoms, 16 k-points, spin-polarised): 4.4 min on 16 vCPUs (Intel Xeon).", "HSE06 DFPT permittivity and Born charges with their ground state (24 atoms, 16 k-points, further k-points of its own for the field's response, spin-polarised): 5.2 min on 32 vCPUs (AMD EPYC).", "Together these used 3.9 vCPU-hours."]}}